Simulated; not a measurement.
{"formula": "RhIn", "space_group": "Pm-3m", "property": "band gap", "method": {"name": "HSE06, without phonons or spin–orbit coupling", "program": "dft", "known_error": "In our tests HSE06 closed several narrow gaps, of up to 0.3 eV, and an optical one of 0.75 eV. A zero can also be false where the real crystal has a lower symmetry."}, "values": {"band_gap_eV": 0.0, "band_gap_with_spin_orbit_eV": null}, "structure": {"cell": {"a": 3.204}, "sites": [["Rh", "1a", 0, 0, 0], ["In", "1b", 0.5, 0.5, 0.5]], "relaxed_in": "r²SCAN", "starting_structure": "a measured one from the Crystallography Open Database"}, "ground_state": {"method": "r²SCAN", "program": "dft", "energy_above_hull_meV_per_atom": 0, "band_gap_eV": 0.0, "magnetic_order": "none"}, "notes_on_the_results": {"notes": ["HSE06 with spin–orbit coupling wasn't run, since so plain a metal would have no gap with it either."]}, "run_times": {"this_property": ["HSE06 single point with band energies (2 atoms, 500 k-points, bands at 2 k-points): 9 s on 16 vCPUs (AMD EPYC)."]}}